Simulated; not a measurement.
{"formula": "Ca3GaBi3", "space_group": "Pnma", "property": "electric field gradients and quadrupole couplings", "method": {"name": "r²SCAN+rVV10", "program": "dft", "known_error": "In our tests on 74 crystals, 83 quadrupole couplings of various elements lay typically 10% from the measured ones, and within 25% four times in five, though small ones can be far off."}, "notes": ["The gradients are for atoms at rest. Vzz is the tensor's principal value of largest size. A coupling is the size of eQVzz/h, for the isotope's tabulated quadrupole moment Q (Stone, IAEA, INDC(NDS)-0833, 2021, and for Bi arXiv:2503.19488). A site's number counts its element's sites in the structure's order. The gradients are calculated with harder PAW data than usual, which can change the gradients at elements other than Bi by about a tenth.", "Spin–orbit coupling is left out, which can move the gradients at and beside Bi. In our tests it moved some heavy elements' by next to nothing, and Bi's in Bi₂Se₃ by over half."], "caution": "Some of these results are doubtful; see the notes after them.", "structure": {"cell": {"a": 13.031, "b": 4.565, "c": 14.464}, "sites": [["Ca", "4c", 0.0531, 0.25, 0.1152], ["Ca", "4c", 0.2754, 0.25, 0.2734], ["Ca", "4c", 0.3541, 0.25, 0.9953], ["Ga", "4c", 0.0724, 0.25, 0.7039], ["Bi", "4c", 0.0421, 0.25, 0.3493], ["Bi", "4c", 0.1201, 0.25, 0.8947], ["Bi", "4c", 0.2614, 0.25, 0.6114]], "relaxed_in": "r²SCAN+rVV10", "starting_structure": "a guess, made by putting other elements into another crystal's structure, and relaxing or resizing it with learned potentials"}, "values": {"sites": {"Ca1": {"Vzz_1e21_V_per_m2": 1.24, "asymmetry": 0.77, "isotope": "43Ca", "quadrupole_coupling_size_MHz": 1.22, "highest_NQR_line_MHz": 0.245}, "Ca2": {"Vzz_1e21_V_per_m2": 2.16, "asymmetry": 0.28, "isotope": "43Ca", "quadrupole_coupling_size_MHz": 2.13, "highest_NQR_line_MHz": 0.454}, "Ca3": {"Vzz_1e21_V_per_m2": 0.59, "asymmetry": 0.08, "isotope": "43Ca", "quadrupole_coupling_size_MHz": 0.583, "highest_NQR_line_MHz": 0.125}, "Ga": {"Vzz_1e21_V_per_m2": -0.94, "asymmetry": 0.66, "isotope": "69Ga", "quadrupole_coupling_size_MHz": 3.89, "highest_NQR_line_MHz": 2.08}, "Bi1": {"Vzz_1e21_V_per_m2": -57.6, "asymmetry": 0.57, "Vzz_axis": "at 87° to its shortest bond (to Ga)", "isotope": "209Bi", "quadrupole_coupling_size_MHz": 588, "highest_NQR_line_MHz": 95.3}, "Bi2": {"Vzz_1e21_V_per_m2": 71.0, "asymmetry": 0.24, "Vzz_axis": "towards a neighbouring Ga", "isotope": "209Bi", "quadrupole_coupling_size_MHz": 725, "highest_NQR_line_MHz": 120}, "Bi3": {"Vzz_1e21_V_per_m2": 68.1, "asymmetry": 0.05, "Vzz_axis": "towards a neighbouring Ga", "isotope": "209Bi", "quadrupole_coupling_size_MHz": 695, "highest_NQR_line_MHz": 116}}}, "ground_state": {"method": "r²SCAN+rVV10", "program": "dft", "energy_above_hull_meV_per_atom": 7, "magnetic_order": "none"}, "notes_on_the_results": {"notes": ["By Löwdin's projections, Bi1's p orbital along the axis of Vzz holds 1.49 electrons, and the two across it 1.17 each on average; Bi2's p orbital along the axis of Vzz holds 1.07 electrons, and the two across it 1.45 each on average; Bi3's p orbital along the axis of Vzz holds 1.06 electrons, and the two across it 1.44 each on average. These counts move charge from anions to cations, so they compare only between sites with like neighbours, and to about 0.03 electron. In our tests such counts followed large changes of a gradient, but not always those of about 10%.", "At Ca1, Ca2, Ca3 and Ga, a coarser mesh of k-points may change the gradient by up to a quarter, or by 0.04 × 10²¹ V/m² where it is small.", "The remaining notes are on the crystal's structure and ground state.", "The ground state's bands, in r²SCAN+rVV10, touch or overlap only slightly, and that functional can close a real gap.", "Spin–orbit coupling takes the ground state's density of states at the Fermi level from 0.04 to 0.08 per eV per atom."]}, "run_times": {"this_property": ["r²SCAN+rVV10 single point with electric field gradients, 2 runs (28 atoms, 800 eV cutoff): 3.5 min (84 k-points) and 6.3 min (126 k-points) on 16 vCPUs (Intel Xeon).", "r²SCAN+rVV10 single point (28 atoms, 108 k-points): 38 s on 16 vCPUs (AMD EPYC).", "Together these used 2.8 vCPU-hours."]}}